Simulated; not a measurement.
{"formula": "TiCl2", "space_group": "P-3m1", "property": "relaxed structure and formation energy", "method": {"name": "r²SCAN+U+rVV10 (U = 1.4 eV on Ti)", "program": "dft", "known_error": "On oxides and halides with a U in our tests, it missed measured formation enthalpies by 0.03 eV per atom and volumes by 2% on average. Its competing phases and elements may have used any of our builds. Put on one zero, their energies agreed within 0.13 meV per atom in nine of ten, but about one magnetic run in fifty ended in another state."}, "notes": ["The hull is built from a list of measured and predicted phases of these elements, in the same method. Most of those were relaxed by a learned potential and then loosely by DFT, which in a few left the potential's cell as it was.", "The energies of the metals with a U, and of O₂, F₂ and Cl₂, each have a shift that is fitted to measured formation enthalpies.", "The formation energy is relative to Ti's fitted energy and Cl₂'s fitted energy.", "Its gap is called direct or indirect in the zone of the magnetic cell, which is twice as large as the crystal's primitive cell and folds its bands.", "In our tests on five chlorides and bromides, the gap in r²SCAN with a U was up to 1.5 eV too narrow.", "r²SCAN+U+rVV10 can choose the wrong magnetic order, or give one to a crystal that really has none."], "caution": "Some of these results are doubtful; see the notes after them.", "values": {"formation_energy_eV_per_atom": -1.882, "energy_above_hull_meV_per_atom": 0, "band_gap_eV": 2.08, "gap_is_direct": false, "least_direct_gap_eV": 2.24, "density_g_per_cm3": 2.86, "volume_Å3_per_atom": 22.95, "magnetic_order": "antiferromagnetic", "kind_of_order_is_decided_in_this_method": false, "net_moment_μB_per_formula_unit": 0.0, "dimensions_of_bonding": 2, "is_polar": false, "nearest_neighbours_Å": {"Ti–Cl": 2.56}, "neighbours": {"Ti": "6 Cl at 2.56 Å [TiCl₆ octahedron]", "Cl": "3 Ti at 2.56 Å"}, "shortest_distances_of_other_pairs_Å": {"Ti–Ti": 3.71}, "lowest_mixture_of_other_formulas": [{"formula": "Ti7Cl16", "space_group": "Pnnm", "share_of_atoms": 0.958, "formation_energy_eV_per_atom": -1.862, "structure_is_from": "the Materials Project"}, {"formula": "Ti", "share_of_atoms": 0.042}], "energy_above_that_mixture_meV_per_atom": -97}, "measured": ["Measured at an unlisted temperature: a = 3.561 Å and c = 5.875 Å (Wyckoff, Crystal Structures, volume 1, 1963; COD 9009121). The relaxed volume is 6.7% larger. Only the cell is compared, since that entry's coordinates are uncertain.", "The measured enthalpy of formation is −1.781 ± 0.022 eV per atom, at 298.15 K, by calorimetry, taken here to be of the form with space group P-3m1 (assessed by Kirby et al., Journal of Physical and Chemical Reference Data, 1986).", "A measured enthalpy of formation is usually for about 298 K, and from the elements in their standard states. It includes zero-point motion and the heat that the compound and its elements take up from 0 K, which a calculated formation energy leaves out.", "Measured: density 3.13 g/cm³ (298 K).", "Measured: density 3.13 g/cm³ (298 K, printed as relative density).", "Measured: formation enthalpy -123.2 kcal/mol, or -1.781 eV/atom (CdI2 type, 298 K).", "Measured: formation enthalpy -504 kJ/mol (298 K).", "Measured: formation enthalpy -123.5 kcal/mol (298 K)."], "structure": {"cell": {"a": 3.705, "c": 5.792}, "sites": [["Ti", "1a", 0, 0, 0], ["Cl", "2d", "1/3", "2/3", 0.2416]], "relaxed_in": "r²SCAN+U+rVV10 (U = 1.4 eV on Ti)", "before_relaxation": {"source": "a calculated one from the Materials Project", "space_group": "P-3m1", "cell": {"a": 3.527, "c": 6.824}, "sites": [["Ti", "1a", 0, 0, 0], ["Cl", "2d", "1/3", "2/3", 0.2195]]}}, "notes_on_the_results": {"notes": ["DFT reaches this structure both by itself and after a learned potential has taken the relaxation's first steps. No distortion of lower symmetry was looked for, except any that an order of spins or orbitals brings, so the crystal may be unstable against one.", "The crystal's relaxation moved far from the starting structure.", "Through its 6 Cl, Ti shares edges with 6 Ti.", "The strongest bonds, judged by their lengths, form layers, and the shortest contact between those is Cl–Cl at 3.68 Å.", "Another structure of this formula, one from OQMD in space group Cmce, lies 4 meV per atom above the crystal, which counts as a tie, and its volume is about 2% larger.", "The lowest calculated mixture of competing phases rests on the fitted energy of Ti, with which that metal's compounds are usually off by 0.1 eV for each of its atoms, and seldom by over 0.3. Alloys and other metal-rich compounds of Ti are left out in r²SCAN+U+rVV10, and one of them might lower the mixture.", "The magnetic order is undecided, since the states that were compared may fill their orbitals differently.", "In its magnetic order, a distortion strains the crystal by up to 0.6%, which is averaged out in the structure that is given.", "Occupations of the d shells' natural orbitals, out of 1 for each spin, with U = 1.4 eV on Ti: Ti, majority 0.98, 0.97, 0.14 × 2, 0.05 and minority 0.13, 0.12, 0.05, 0.04 × 2.", "The electrons with a U may settle in several states, and this is the lowest that a search found in this cell."]}, "run_times": {"relaxation_and_ground_state": ["r²SCAN+U+rVV10 single point, 18 runs: from 4 s (6 atoms, 48 k-points, spin-polarised, light settings) to 14 s (12 atoms, 48 k-points, spin-polarised, light settings) on 4 vCPUs, summing to 2.1 min.", "r²SCAN+U+rVV10 single point, 2 runs (6 atoms, spin-polarised, light settings): 6 s (250 k-points) and 7 s (288 k-points) on 16 vCPUs (AMD EPYC).", "r²SCAN+U+rVV10 search for the lowest filling of the orbitals, 3 runs (spin-polarised, light settings): from 7 s (6 atoms, 18 k-points) to 27 s (3 atoms, 75 k-points) on 4 vCPUs, summing to 48 s.", "r²SCAN+U+rVV10 relaxation, 4 runs (spin-polarised): from 4 s (3 atoms, 700 k-points, 2 steps) to 8 s (6 atoms, 280 k-points, 2 steps) on 16 vCPUs (AMD EPYC), summing to 26 s.", "r²SCAN+U+rVV10 relaxation, 3 runs (3 atoms, spin-polarised): from 5 s (108 k-points, 2 steps) to 8 s (108 k-points, 7 steps) on 4 vCPUs, summing to 19 s.", "r²SCAN+U+rVV10 single point with band energies, 3 runs (6 atoms, 280 k-points, spin-polarised): from 5 s (bands at 25 k-points) to 9 s (bands at 154 k-points) on 16 vCPUs, summing to 21 s.", "Together these used 29 vCPU-minutes."]}}